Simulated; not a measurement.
{"title": "On bare NiO(100), one Ni atom takes 2 OCH₃", "sort": "removal by an acid", "process": "A model of a step in thermal atomic layer etching. Materials and reagents are varied systematically, so this pair needn't be a known or workable etch.", "surface": "bare NiO(100). The reacting atom is one of the top Ni atoms, chosen for its low coordination. It starts with 5 O as neighbours.", "notation": "Each energy is that of its equation's right side less the left, so it's negative where energy is released. What isn't in square brackets is a gas.", "series": [{"series": "On oxides, a metal atom takes 2 OCH₃", "what_changes": "the surface", "here": "bare NiO(100)"}, {"series": "On the (100) face of a rock-salt oxide, a metal atom takes 2 OCH₃", "what_changes": "the compound", "here": "NiO"}, {"series": "On bare NiO(100), one Ni atom takes 2 of an anionic ligand", "what_changes": "the ligand", "here": "OCH₃"}, {"series": "On bare NiO(100), one Ni atom takes one OCH₃ after another", "what_changes": "their number", "here": 2}, {"series": "On oxides, a metal atom takes as many OCH₃ as its valence", "what_changes": "the surface", "here": "bare NiO(100)"}], "method": {"slab": "The slab was cut from the crystal, at r²SCAN+rVV10's lattice, as a stoichiometric and nonpolar one whose ending the learned potential PET-MAD chose. Both its sides were relaxed in r²SCAN+rVV10 before its lowest atoms were held. Its ions start in high spin, in an antiferromagnetic order. The searches for lower electronic states keep that order, and no Hubbard U is used. For this record DFT relaxed all but the 64 held atoms of the slab's 160 (Ni₈₀O₈₀), in a periodic cell of 11.75 by 12.08 Å at 76° (1.38 nm²) that is 27.5 Å high.", "dft": "Plane-wave PAW DFT in our DFT code, with a cutoff of 570 eV (around which the plane waves fade out), the Γ point alone, Gaussian smearing of 0.02 eV and a dipole correction. Each gas is one molecule in a box, at the same cutoff. Structures were converged on r²SCAN+rVV10's own forces, to 0.03 eV/Å unless a doubt says otherwise, by our optimiser, in which a learned potential only chooses the next point. Each energy is then a single point with a search for lower electronic states, magnetic ones included. The values in HSE06-D3(BJ), rev-vdW-DF2, RPBE and ωB97M-V are such single points on r²SCAN+rVV10's structures, and not those methods' own minima or saddles. RPBE has no dispersion term, so can put a state that dispersion binds, as it does a large adsorbed molecule, far too high.", "search": "Each changed surface was searched with the potential PET-MAD-S 1.6, learned from r²SCAN without spin, with D3(BJ) added, in 432 to 480 relaxations from random starts, short hot dynamics, ligands placed anew, hops of anions and hops of protons. That potential was shown Mg in place of Ni, and Zn for the reacting atom. The lowest forms were then annealed and ranked again by a second learned potential, for further starts. Only forms in which every ligand is whole and bonded to the reacting atom, and no other metal atom has moved by over 1.6 Å, were counted. Those counts include a deeper search, from new starts and with more moves of anions, for the surface with 1 OCH₃ on its Ni atom and 1 H on its O atoms, the surface with 2 OCH₃ on its Ni atom and 2 H on its O atoms and the surface without its Ni atom and with 2 H in its place. The vacancy was also searched without the limit on moves, which gained 0.1 eV at most. Molecules' shapes and spins were searched with the learned potential OrbMol-v2. DFT relaxed the lowest one or few of each, and its own lowest is given. A lower form may exist.", "crystal": "The bulk crystal is NiO in the space group Fm-3m, relaxed in r²SCAN+rVV10, with a 8×8×8 mesh of k-points. It starts as an antiferromagnet, and its largest moment in μB ends at 1.7 in HSE06-D3(BJ), 1.4 in RPBE, 1.3 in rev-vdW-DF2, 1.6 in r²SCAN+rVV10 and 1.7 in ωB97M-V."}, "known_errors": ["This sort missed our check against whether acetylacetone etches oxide powders continuously, a little or not at all, which tests only an order. Over 9 cases, the energy of an atom's whole removal from one flat face in r²SCAN+rVV10 put 7 of 20 like pairs (35%) in the measured order, where the mark was 75% and chance gives 50%. So these energies alone don't tell which oxides an acid etches. No other acid was tested. Split afterwards, 4 of 6 pairs of one valence were right, but only 3 of the other 14. The likely reason is that these energies lack the entropy of the gas that is used up, and so favour a metal that takes more ligands.", "A search with twice the effort and another seed led DFT to a form of one of the changed surfaces over 0.1 eV lower in 11 of 46 repeated cases (by up to 1.33 eV). Those repeats were made without any deeper search. On halides, slabs with 1.5 to 2.1 times the atoms changed 12 cases' energies by 0.076 eV on average (2.1% of their mean size), and by at most 0.22. VASP, on the same structures and where it found the same total moments, changed 26 cases' energies by 0.035 eV on average (1.3% of their mean size), and by at most 0.18. A finer k-mesh changed 24 cases' energies by 0.007 eV on average (0.2% of their mean size), and by at most 0.08.", "With two or more ligands on the atom, one search alone can miss a far lower form. ", "Molecules and crystals passed our check of the changes between like cases, against measured or tabulated enthalpies, which include the vibrations that these energies lack. r²SCAN+rVV10's mean errors, with their shares of the enthalpies' mean size, were 0.17 eV (5%) for 19 sublimations of halides, 0.10 eV (9%) for 13 gaseous dimers and adducts, 0.31 eV (33%) for 9 gas reactions that each exchange two to four F for Cl (half of it from InF₃ alone) and 0.33 eV (35%) for 4 reactions that form gaseous acetylacetonates. In the first two groups its values mostly lie above the enthalpies. On r²SCAN+rVV10's structures the four shares were 4, 8, 50 and 52% in HSE06-D3(BJ); 11, 10, 39 and 46% in rev-vdW-DF2; 43, 42, 41 and 53% in RPBE; 4, 5, 35 and 24% in ωB97M-V.", "Energies are electronic ones, extrapolated to no smearing, with no zero-point, thermal or entropy terms and no spin–orbit coupling. They hold for this slab and coverage, and the slab's size wasn't varied for this case.", "These are differences between minima. No barrier was calculated, nor any decomposition of the ligands, and each gas is the one written molecule, though some would condense or form larger ones."], "values": [{"quantity": "energy to take up the last ligand from its acid", "definition": "[the surface with 1 OCH₃ on its Ni atom and 1 H on its O atoms] + CH₃OH → [the surface with 2 OCH₃ on its Ni atom and 2 H on its O atoms]", "eV": {"r²SCAN+rVV10": -1.3, "HSE06-D3(BJ)": -1.27, "rev-vdW-DF2": -1.09, "RPBE": -0.37, "ωB97M-V": -1.11}, "agreement": "The 4 methods with dispersion agree on the sign, and span 0.21 eV, or 16% of r²SCAN+rVV10's value. RPBE, without dispersion, has the same sign as r²SCAN+rVV10."}, {"quantity": "energy for the atom to leave with its ligands", "definition": "[the surface with 2 OCH₃ on its Ni atom and 2 H on its O atoms] → [the surface without its Ni atom and with 2 H in its place] + Ni(OCH₃)₂", "eV": {"r²SCAN+rVV10": 3.11, "HSE06-D3(BJ)": 3.08, "rev-vdW-DF2": 2.22, "RPBE": 0.83, "ωB97M-V": 3.08}, "agreement": "The 4 methods with dispersion agree on the sign, and span 0.89 eV, or 29% of r²SCAN+rVV10's value. RPBE, without dispersion, has the same sign as r²SCAN+rVV10."}, {"quantity": "energy of the whole removal from this site", "definition": "[the starting surface] + 2 CH₃OH → [the surface without its Ni atom and with 2 H in its place] + Ni(OCH₃)₂", "eV": {"r²SCAN+rVV10": 2.09, "HSE06-D3(BJ)": 2.29, "rev-vdW-DF2": 1.27, "RPBE": 1.19, "ωB97M-V": 2.42}, "agreement": "The 4 methods with dispersion agree on the sign, and span 1.15 eV, or 55% of r²SCAN+rVV10's value. RPBE, without dispersion, has the same sign as r²SCAN+rVV10."}, {"quantity": "energy of the whole removal from the bulk crystal", "definition": "[one Ni atom's share of the bulk crystal] + 2 CH₃OH → Ni(OCH₃)₂ + H₂O", "eV": {"r²SCAN+rVV10": 2.51, "HSE06-D3(BJ)": 2.49, "rev-vdW-DF2": 1.6, "RPBE": 0.89, "ωB97M-V": 2.67}, "agreement": "The 4 methods with dispersion agree on the sign, and span 1.07 eV, or 43% of r²SCAN+rVV10's value. RPBE, without dispersion, has the same sign as r²SCAN+rVV10."}], "notes": ["In the search for the surface with 1 OCH₃ on its Ni atom and 1 H on its O atoms, DFT met a form 1.16 eV lower in which a proton went back to a ligand or to a metal atom. That form was passed over, so the state may be metastable.", "With 2 OCH₃, a form with a ligand on a neighbouring atom may lie lower.", "For the surface with 2 OCH₃ on its Ni atom and 2 H on its O atoms, a form whose total moment is 2 μB larger lies only 0.04 eV higher in r²SCAN+rVV10. The other methods didn't calculate it.", "HSE06-D3(BJ)'s values are less sure, since the program warned of the starting surface, the surface with 1 OCH₃ on its Ni atom and 1 H on its O atoms, the surface with 2 OCH₃ on its Ni atom and 2 H on its O atoms and the surface without its Ni atom and with 2 H in its place (dispersion reference change).", "D3's coefficients for Ni switch near these structures, by a step of about 0.07 eV for each such atom, so HSE06-D3(BJ)'s values, and any that build on them, are less sure."], "states": {"about": "All of these are r²SCAN+rVV10's, unless a key names another method. An atom's number is its place in the cell, and a bonded neighbour is any atom within about 1.3 times the sum of the covalent radii. Atoms' moments are Hirshfeld's. A slab's gap and edges are those of the whole thin slab at its k-points, surface states and underside included, so they aren't the material's own. Where a molecule has no bound empty level, its LUMO is a state of its box. The dipole is the whole cell's, and is positive where its positive end is on top. Numbers differ from state to state. Positions are those of the reacting atom, its ligands and their bonded neighbours, or of the atoms around a vacancy, with the vacuum along +z.", "each": [{"state": "the starting surface", "formula": "Ni₈₀O₈₀", "bonded_neighbours_Å": {"Ni76": "O123 2.05, O131 2.07, O142 2.07, O139 2.08, O138 2.08"}, "bonds_that_tie_it_to_the_surface_Å": {"Ni76": [2.05, 2.07, 2.07, 2.08, 2.08]}, "bader_charges_e": {"Ni76": 1.24}, "moments_muB": {"cell": 0.0, "Ni76": -1.6, "sizes on the other Ni": "1.55 to 1.60"}, "gap_eV": {"r²SCAN+rVV10": 1.92, "HSE06-D3(BJ)": 3.71}, "band_edges_from_the_vacuum_eV": {"r²SCAN+rVV10": {"highest_filled": -4.81, "lowest_empty": -2.89}, "HSE06-D3(BJ)": {"highest_filled": -5.58, "lowest_empty": -1.87}}, "dipole_e_Å": 0.0, "positions_Å": "Ni76 4.41 7.27 14.25; O123 4.41 7.30 12.20; O131 2.94 5.81 14.26; O138 2.94 8.74 14.26; O139 5.88 8.74 14.26; O142 5.88 5.81 14.26"}, {"state": "the surface with 1 OCH₃ on its Ni atom and 1 H on its O atoms", "formula": "Ni₈₀CH₄O₈₁", "other_starts_relaxed_by_dft_lie_higher_by_eV": [0.01, 0.02], "bonded_neighbours_Å": {"Ni76": "O161 2.10, O142 2.10, O131 2.11, O138 2.16, O139 2.16", "H166": "O129 0.97"}, "bonds_that_tie_it_to_the_surface_Å": {"Ni76": [2.1, 2.11, 2.16, 2.16]}, "ligands'_bonds_to_metal_atoms_Å": ["OCH₃: O161–Ni54 2.05, O161–Ni76 2.10"], "rise_from_its_starting_place_Å": 0.22, "bader_charges_e": {"Ni76": 1.26, "O161": -1.15, "sum over the ligands": -0.65}, "moments_muB": {"cell": 0.0, "Ni76": -1.6, "sizes on the other Ni": "1.55 to 1.61"}, "gap_eV": {"r²SCAN+rVV10": 1.72, "HSE06-D3(BJ)": 3.49}, "dipole_e_Å": -0.09}, {"state": "the surface with 2 OCH₃ on its Ni atom and 2 H on its O atoms", "formula": "Ni₈₀C₂H₈O₈₂", "other_starts_relaxed_by_dft_lie_higher_by_eV": [0.04, 0.1, 0.17], "bonded_neighbours_Å": {"Ni76": "O167 1.92, O161 1.95, O142 1.98, O131 2.01", "H166": "O139 0.99", "H172": "O138 1.02"}, "bonds_that_tie_it_to_the_surface_Å": {"Ni76": [1.98, 2.01]}, "ligands'_bonds_to_metal_atoms_Å": ["OCH₃: O161–Ni54 1.99, O161–Ni76 1.95", "OCH₃: O167–Ni76 1.92"], "rise_from_its_starting_place_Å": 1.05, "bader_charges_e": {"Ni76": 1.22, "O161": -1.15, "O167": -1.23, "sum over the ligands": -1.3}, "moments_muB": {"cell": 0.0, "Ni76": -1.6, "sizes on the other Ni": "1.55 to 1.61"}, "gap_eV": {"r²SCAN+rVV10": 1.55, "HSE06-D3(BJ)": 3.65}, "band_edges_from_the_vacuum_eV": {"r²SCAN+rVV10": {"highest_filled": -4.5, "lowest_empty": -2.95}, "HSE06-D3(BJ)": {"highest_filled": -5.57, "lowest_empty": -1.92}}, "dipole_e_Å": 0.06, "positions_Å": "Ni54 4.42 4.20 14.33; Ni76 4.46 6.44 15.30; O131 2.85 5.83 14.27; O138 2.81 8.91 14.35; O139 5.98 8.86 14.42; O142 5.99 5.76 14.25; O161 4.45 4.73 16.25; C162 3.35 4.39 17.03; H163 3.35 3.32 17.26; H164 2.38 4.62 16.54; H165 3.36 4.94 17.98; H166 5.53 8.62 15.26; O167 4.20 8.07 16.27; C168 3.89 8.15 17.65; H169 2.84 7.89 17.83; H170 4.06 9.16 18.02; H171 4.51 7.46 18.23; H172 3.26 8.59 15.21"}, {"state": "CH₃OH", "formula": "CH₄O", "bonded_neighbours_Å": {"H1": "O2 0.96"}, "bader_charges_e": {"H1": 0.56, "O2": -1.11}}, {"state": "the surface without its Ni atom and with 2 H in its place", "formula": "Ni₇₉H₂O₈₀", "other_starts_relaxed_by_dft_lie_higher_by_eV": [0.19], "bonded_neighbours_Å": {"H160": "O138 0.97", "H161": "O130 0.97", "O130": "H161 0.97, Ni52 2.09, Ni53 2.14, Ni66 2.16, Ni54 2.16", "O138": "H160 0.97, Ni73 2.09, Ni72 2.13, Ni71 2.15, Ni77 2.18", "O122": "Ni45 1.98, Ni52 2.02, Ni73 2.02, Ni70 2.05, Ni76 2.05", "O141": "Ni59 1.97, Ni77 2.04, Ni70 2.04, Ni54 2.04", "O137": "Ni78 1.96, Ni71 2.04, Ni76 2.04, Ni66 2.04"}, "moments_muB": {"cell": 2.0, "sizes on the other Ni": "1.54 to 1.61"}, "gap_eV": {"r²SCAN+rVV10": 1.74, "HSE06-D3(BJ)": 3.6}, "dipole_e_Å": 0.1, "positions_Å": "O122 4.41 7.29 12.10; O130 2.94 5.82 14.30; O137 2.82 8.86 14.29; O138 5.87 8.75 14.29; O141 5.99 5.70 14.28; H160 5.27 8.11 14.70; H161 3.56 6.43 14.72"}, {"state": "Ni(OCH₃)₂", "formula": "NiC₂H₆O₂", "other_starts_relaxed_by_dft_lie_higher_by_eV": [0.11, 0.47], "bonded_neighbours_Å": {"Ni1": "O2 1.69, O7 1.69"}, "bader_charges_e": {"Ni1": 1.02, "O2": -1.14, "O7": -1.14}, "moments_muB": {"molecule": 2.0, "Ni1": 1.38, "O2": 0.26, "O7": 0.26}, "homo_lumo_gap_eV": {"r²SCAN+rVV10": 2.1, "HSE06-D3(BJ)": 4.19}, "positions_Å": "Ni1 9.62 8.38 8.09; O2 10.89 7.27 7.96; C3 12.19 6.89 8.25; H4 12.72 6.63 7.33; H5 12.74 7.70 8.75; H6 12.20 6.02 8.91; O7 8.35 9.49 8.23; C8 7.03 9.84 8.00; H9 6.62 9.32 7.13; H10 6.41 9.60 8.87; H11 6.96 10.92 7.82"}, {"state": "H₂O", "formula": "H₂O", "bonded_neighbours_Å": {"H1": "O2 0.96"}, "bader_charges_e": {"H1": 0.57, "O2": -1.14}}]}, "run_times": ["r²SCAN+rVV10 relaxation in our DFT code, with the learned potential PET-MAD choosing the steps, 13 runs (160 to 172 atoms): 328 to 1,457 s each on 16 vCPUs (AMD EPYC, Intel Xeon, Intel Xeon 6975P-C).", "r²SCAN+rVV10 single point in our DFT code, with a search for lower electronic states, 13 runs (160 to 172 atoms): 174 to 1,182 s each on 16 vCPUs (AMD EPYC, Intel Xeon).", "search for low forms with the learned potential PET-MAD and D3(BJ), 8 runs (161 to 172 atoms): 1,158 to 3,890 s each on 16 vCPUs (AMD EPYC, Intel Xeon).", "search for low forms with the learned potential PET-MAD and D3(BJ) (160 atoms): 2,071 s on 32 vCPUs (AMD EPYC).", "rev-vdW-DF2 single point in our DFT code, with a search for lower electronic states, 5 runs (160 to 172 atoms): 80 to 687 s each on 16 vCPUs (AMD EPYC, Intel Xeon).", "RPBE single point in our DFT code, with a search for lower electronic states, 5 runs (160 to 172 atoms): 66 to 564 s each on 16 vCPUs (AMD EPYC, Intel Xeon).", "HSE06-D3(BJ) single point in our DFT code, with a search for lower electronic states, 2 runs (160 to 161 atoms): 31 to 34 s each on one H200.", "ωB97M-V single point in our DFT code, with a search for lower electronic states, 2 runs (160 to 161 atoms): 80 to 82 s each on one H200.", "anneals by molecular dynamics, and relaxations with a learned potential, and not DFT, 4 runs (161 to 172 atoms): 121 to 149 s each on one shared H100.", "HSE06-D3(BJ) single point in our DFT code, with a search for lower electronic states, 3 runs (161 to 172 atoms): 36 to 51 s each on one H100.", "ωB97M-V single point in our DFT code, with a search for lower electronic states, 3 runs (161 to 172 atoms): 92 to 152 s each on one H100.", "search for a molecule's low forms with the learned potential OrbMol-v2, 3 runs (3 to 11 atoms): 8 to 24 s each on 8 vCPUs (AMD EPYC, Intel Xeon).", "r²SCAN+rVV10 relaxation of a molecule in our DFT code, with the learned potential OrbMol-v2 choosing the steps, 6 runs (3 to 11 atoms): 14 to 263 s each on 16 vCPUs (AMD EPYC, Intel Xeon).", "r²SCAN+rVV10 single point of a molecule in our DFT code, with a search for lower electronic states, 4 runs (3 to 11 atoms): 32 to 630 s each on 8 vCPUs (AMD EPYC, Intel Xeon).", "rev-vdW-DF2 single point of a molecule in our DFT code, with a search for lower electronic states, 2 runs (3 to 6 atoms): 18 to 20 s each on 8 vCPUs (AMD EPYC).", "RPBE single point of a molecule in our DFT code, with a search for lower electronic states, 2 runs (3 to 6 atoms): 11 to 15 s each on 8 vCPUs (AMD EPYC).", "HSE06-D3(BJ) single point of a molecule in our DFT code, with a search for lower electronic states, 2 runs (3 to 6 atoms): 20 to 24 s each on 8 vCPUs (AMD EPYC).", "ωB97M-V single point of a molecule in our DFT code, with a search for lower electronic states, 2 runs (3 to 6 atoms): 66 to 80 s each on 8 vCPUs (AMD EPYC).", "r²SCAN+rVV10 single point of a molecule in our DFT code, with a search for lower electronic states (11 atoms): 122 s on 16 vCPUs (AMD EPYC).", "rev-vdW-DF2 single point of a molecule in our DFT code, with a search for lower electronic states (11 atoms): 37 s on 16 vCPUs (AMD EPYC).", "RPBE single point of a molecule in our DFT code, with a search for lower electronic states (11 atoms): 19 s on 16 vCPUs (AMD EPYC).", "HSE06-D3(BJ) single point of a molecule in our DFT code, with a search for lower electronic states (11 atoms): 93 s on 16 vCPUs (Intel Xeon).", "ωB97M-V single point of a molecule in our DFT code, with a search for lower electronic states (11 atoms): 770 s on 16 vCPUs (Intel Xeon).", "r²SCAN+rVV10 single point of the bulk crystal in our DFT code, with a search for lower electronic states (4 atoms): 8 s on 16 vCPUs (AMD EPYC).", "rev-vdW-DF2 single point of the bulk crystal in our DFT code, with a search for lower electronic states (4 atoms): 5 s on 16 vCPUs (AMD EPYC).", "RPBE single point of the bulk crystal in our DFT code, with a search for lower electronic states (4 atoms): 6 s on 16 vCPUs (AMD EPYC).", "HSE06-D3(BJ) single point of the bulk crystal in our DFT code, with a search for lower electronic states (4 atoms): 15 s on one H100.", "ωB97M-V single point of the bulk crystal in our DFT code, with a search for lower electronic states (4 atoms): 19 s on one H100."]}